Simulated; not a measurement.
{"formula": "TiFe2P2", "space_group": "P-3m1", "property": "altermagnetism and spin splitting", "method": {"name": "r²SCAN", "program": "dft", "known_error": "Its classing of a given order agreed with a second analysis for all 137 antiferromagnets in our tests, so it is as sure as the calculated order and structure."}, "notes": ["The remaining notes are on the crystal's structure and ground state.", "r²SCAN puts the magnetic metals Cr, Fe and Co too low in energy beside many of their compounds, so one that has been made can seem unstable, most of all where that element is among its competing phases.", "r²SCAN can give a metal moments that are too large, or that the real one lacks, and can choose the wrong order."], "caution": "The crystal's structure or ground state is in some doubt; see the notes after the results.", "structure": {"cell": {"a": 3.704, "c": 5.725}, "sites": [["Ti", "1a", 0, 0, 0], ["Fe", "2d", "1/3", "2/3", 0.3478], ["P", "2d", "1/3", "2/3", 0.7448]], "relaxed_in": "r²SCAN", "starting_structure": "a guess, made by putting other elements into a known structure and scaling its cell"}, "values": {"is_altermagnet": false, "largest_spin_moment_within_a_sphere_μB": 1.9}, "ground_state": {"method": "r²SCAN", "program": "dft", "energy_above_hull_meV_per_atom": 139, "magnetic_order": "antiferromagnetic"}, "notes_on_the_results": {"notes": ["In the calculated order, spins are opposed in 2/3 of the Fe–Fe pairs at 2.76 Å and in 2/3 at 3.70 Å. The real crystal's pattern can be another.", "It isn't an altermagnet, since a translation takes one spin's atoms to the other's, which makes the two spins' bands the same at every k-point. None of the orders that were searched is one.", "The remaining notes are on the crystal's structure and ground state.", "In its magnetic order, a distortion strains the crystal by up to 0.3%, which is averaged out in the structure that is given."]}}